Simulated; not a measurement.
{"formula": "(H3O)NO3·2H2O", "space_group": "P2_12_12_1", "property": "relaxed structure and formation energy", "method": {"name": "r²SCAN+rVV10", "program": "dft", "known_error": "On molecular and organic crystals with hydrogen in our tests, none with a Hubbard U, it put 14 formation energies 0.1 eV per atom below their measured enthalpies, and made volumes 5% too small, on average. Its competing phases and elements may have used any of our builds. Put on one zero, their energies agreed within 0.13 meV per atom in nine of ten, but about one magnetic run in fifty ended in another state."}, "notes": ["A learned potential took the relaxation's first steps, and DFT finished it. No distortion of lower symmetry was looked for, except any that an order of spins or orbitals brings, so the crystal may be unstable against one.", "The hull is built from a list of measured and predicted phases of these elements, in the same method. Most of those were relaxed by a learned potential and then loosely by DFT, which in a few left the potential's cell as it was.", "The formation energy leaves out zero-point energy, which matters with so much hydrogen.", "The cohesive energy is relative to free atoms, and not to free molecules.", "A label such as H1 counts that element's sites, in the structure's order.", "The formation energy is relative to N₂ molecules, H₂ molecules and O₂ molecules.", "The relaxed crystal is itself among the listed phases, one from the Materials Project.", "In a crystal of molecules, the gap in r²SCAN+rVV10 was typically 35 to 45% narrower than by G₀W₀ in our tests."], "structure": {"cell": {"a": 3.283, "b": 9.341, "c": 14.505}, "sites": [["N", "4a", 0.1761, 0.2258, 0.1667], ["H", "4a", 0.0595, 0.8181, 0.1651], ["H", "4a", 0.0491, 0.5324, 0.666], ["H", "4a", 0.1134, 0.9119, 0.5391], ["H", "4a", 0.1488, 0.2886, 0.6154], ["H", "4a", 0.16, 0.0904, 0.5548], ["H", "4a", 0.1777, 0.0179, 0.4491], ["H", "4a", 0.2907, 0.9276, 0.8041], ["O", "4a", 0.0235, 0.1098, 0.1914], ["O", "4a", 0.1129, 0.9507, 0.8564], ["O", "4a", 0.0437, 0.008, 0.5122], ["O", "4a", 0.1703, 0.7933, 0.1047], ["O", "4a", 0.1854, 0.7579, 0.587], ["O", "4a", 0.1948, 0.3296, 0.2222]], "relaxed_in": "r²SCAN+rVV10", "before_relaxation": {"source": "a calculated one from the Materials Project", "space_group": "P2_12_12_1", "cell": {"a": 3.663, "b": 9.575, "c": 14.618}, "sites": [["N", "4a", 0.1895, 0.2288, 0.1687], ["H", "4a", 0.0658, 0.8187, 0.1705], ["H", "4a", 0.0677, 0.5262, 0.6622], ["H", "4a", 0.1389, 0.916, 0.5424], ["H", "4a", 0.166, 0.2882, 0.6205], ["H", "4a", 0.1866, 0.0934, 0.5588], ["H", "4a", 0.221, 0.0211, 0.452], ["H", "4a", 0.2488, 0.9246, 0.8081], ["O", "4a", 0.0642, 0.1155, 0.1997], ["O", "4a", 0.0839, 0.9466, 0.8602], ["O", "4a", 0.0914, 0.0117, 0.5142], ["O", "4a", 0.175, 0.7946, 0.1108], ["O", "4a", 0.1782, 0.7643, 0.5887], ["O", "4a", 0.1851, 0.3391, 0.2179]]}}, "values": {"formation_energy_eV_per_atom": -0.889, "energy_above_hull_meV_per_atom": 0, "cohesive_energy_eV_per_atom": 3.62, "band_gap_eV": 4.21, "gap_is_direct": false, "least_direct_gap_eV": 4.26, "density_g_per_cm3": 1.75, "volume_Å3_per_atom": 7.94, "magnetic_order": "none", "dimensions_of_bonding": 0, "is_polar": false, "nearest_neighbours_Å": {"H–O": 0.98, "N–O": 1.25}, "neighbours": {"N": "3 O (2 at 1.25 and 1 at 1.26 Å)", "H1, H4 and H7": "1 O at 0.98 Å, facing 1 O at 1.78 to 1.84 Å (O–H···O 163 to 171°)", "H2, H3 and H6": "1 O at 0.99 to 1.02 Å, facing 1 O at 1.54 to 1.74 Å (O–H···O 171 to 175°)", "H5": "2 O at 1.06 and 1.42 Å (175° apart)", "O1, O5 and O6": "1 N at 1.25 to 1.26 Å", "O2": "2 H at 0.98 and 0.99 Å (104° apart)", "O3": "3 H (1 at 1.01, 1 at 1.02 and 1 at 1.06 Å)", "O4": "3 H (2 at 0.98 and 1 at 1.42 Å)"}, "lowest_mixture_of_other_formulas": [{"formula": "(H3O)NO3·H2O", "space_group": "P2_1/c", "share_of_atoms": 0.786, "formation_energy_eV_per_atom": -0.833, "structure_is_from": "the Materials Project"}, {"formula": "H2O", "space_group": "R-3", "share_of_atoms": 0.214, "formation_energy_eV_per_atom": -1.067, "structure_is_from": "the Materials Project"}], "energy_above_that_mixture_meV_per_atom": -6}, "measured": ["Measured: density 1.583 g/cm³ (solid, 194 K).", "Measured: volume 8.54 Å³/atom (diffraction)."], "notes_on_the_results": {"notes": ["The strongest bonds, judged by their lengths, form separate H₅O₂, NO₃ and H₂O groups, and the shortest contact between those is H–O at 1.54 Å. Between atoms other than H it is O–O at 2.56 Å.", "Learned potentials relaxed some other structures of this formula and put them higher, and DFT didn't calculate them, so one may still be lower. Of those with another symmetry than this one, the nearest is in space group P2_1, and is estimated to lie about 15 meV per atom higher.", "No moments survive from a start with parallel spins.", "The band gap is indirect, from Γ to the zone-boundary point k = (0.5, 0, 0). The least direct gap lies at a point near k = (0.44, 0, 0). Here k is in the reciprocal axes of the conventional cell."]}, "run_times": {"relaxation_and_ground_state": ["The learned potential PET-MAD, first guess at the structure, which DFT may not use (56 atoms): 22 s on 4 vCPUs (AMD EPYC).", "r²SCAN+rVV10 single point (56 atoms, 20 k-points, spin-polarised): 15 s on 16 vCPUs (AMD EPYC).", "r²SCAN+rVV10 relaxation, 2 runs (56 atoms): 22 s (84 k-points, 2 steps) and 28 s (20 k-points, 11 steps) on 16 vCPUs (AMD EPYC).", "r²SCAN+rVV10 single point with band energies, 2 runs (56 atoms, 24 k-points): 12 s (bands at 16 k-points) and 21 s (bands at 52 k-points) on 16 vCPUs (AMD EPYC).", "Together these used 28 vCPU-minutes."]}}